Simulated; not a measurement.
{"formula": "La4Ni3O10", "space_group": "Cmce", "property": "relaxed structure and formation energy", "method": {"name": "r²SCAN", "program": "dft", "known_error": "On oxides and halides in our tests, it missed measured formation enthalpies by 0.07 eV per atom and volumes by 1% on average. Its competing phases and elements may have used one too. Put on one zero, their energies agreed within 0.13 meV per atom in nine of ten, but about one magnetic run in fifty ended in another state."}, "notes": ["The hull is built from a list of measured and predicted phases of these elements, in the same method. Most of those were relaxed by a learned potential and then loosely by DFT, which in a few left the potential's cell as it was.", "In our tests the cohesive energies of 22 transition metals missed by 0.4 eV per atom on average, and a compound carries its elements' errors in proportion.", "The states at the Fermi level are averaged over about 0.1 eV.", "A label such as La1 counts that element's sites, in the structure's order.", "The formation energy is relative to double hcp La, ferromagnetic fcc Ni and O₂ molecules.", "Without a U, r²SCAN can turn an insulating oxide or halide with moments into a metal.", "r²SCAN can give a metal moments that are too large, or that the real one lacks, and can choose the wrong order."], "caution": "Some of these results are doubtful; see the notes after them.", "values": {"formation_energy_eV_per_atom": -2.693, "energy_above_hull_meV_per_atom": 0, "cohesive_energy_eV_per_atom": 6.11, "band_gap_eV": 0.0, "states_at_fermi_level_per_eV_per_atom": 0.11, "unenhanced_sommerfeld_coefficient_mJ_per_K2_per_mol_of_atoms": 0.27, "density_g_per_cm3": 7.15, "volume_Å3_per_atom": 12.18, "magnetic_order": "ferromagnetic", "kind_of_order_is_decided_in_this_method": false, "net_moment_μB_per_formula_unit": 4.0, "dimensions_of_bonding": 3, "is_polar": false, "nearest_neighbours_Å": {"Ni–O": 1.91, "La–O": 2.39}, "neighbours": {"La1": "11 O at 2.41 to 2.92 Å [1 more O at 3.09 Å]", "La2": "9 O at 2.39 to 3.07 Å", "Ni1": "6 O (2 at 1.91 and 4 at 1.95 Å) [NiO₆ octahedron]", "Ni2": "6 O at 1.93 to 2.17 Å [NiO₆ octahedron, uneven bonds]", "O1 and O3": "2 Ni at 1.93 to 1.95 Å (164 to 167° apart) and 4 La (2 at 2.45 to 2.51 and 2 at 2.90 to 2.92 Å)", "O2": "2 Ni at 1.94 Å (169° apart) and 4 La (2 at 2.63 and 2 at 2.64 Å)", "O4": "2 Ni at 1.91 and 2.01 Å (160° apart) and 3 La (1 at 2.41 and 2 at 2.73 Å)", "O5": "1 Ni at 2.17 Å and 5 La at 2.39 to 3.07 Å"}, "shortest_distances_of_other_pairs_Å": {"La–Ni": 3.18, "La–La": 3.65, "Ni–Ni": 3.84}, "lowest_mixture_of_other_formulas": [{"formula": "La3Ni2O7", "space_group": "Cmcm", "share_of_atoms": 0.706, "formation_energy_eV_per_atom": -2.772, "structure_is_from": "the Materials Project"}, {"formula": "LaNiO3", "space_group": "R-3c", "share_of_atoms": 0.294, "formation_energy_eV_per_atom": -2.488, "structure_is_from": "the Materials Project"}], "energy_above_that_mixture_meV_per_atom": -4}, "measured": ["Measured at an unlisted temperature: a = 5.413 Å, b = 27.960 Å and c = 5.462 Å (Ling et al., Journal of Solid State Chemistry 152, 517, 2000; COD 1521522). The relaxed volume is 0.2% larger. In the measured cell, the relaxed fractional coordinates put every atom within 0.12 Å of its measured place.", "Measured on La4Ni3O10 (Fmmm): density 7.16 g/cm³ (powder, 298 K, from literature cell parameters, X-ray density).", "Measured: volume 12.16 Å³/atom (diffraction)."], "structure": {"cell": {"a": 5.407, "b": 27.871, "c": 5.498}, "sites": [["La", "8f", 0, 0.0677, 0.4984], ["La", "8f", 0, 0.1987, 0.4898], ["Ni", "4a", 0, 0, 0], ["Ni", "8f", 0, 0.1386, 0.998], ["O", "8e", 0.25, 0.0099, 0.25], ["O", "8e", 0.25, 0.1322, 0.25], ["O", "8e", 0.25, 0.3536, 0.25], ["O", "8f", 0, 0.0675, 0.9372], ["O", "8f", 0, 0.2162, 0.0409]], "relaxed_in": "r²SCAN", "before_relaxation": {"source": "a measured one from the Crystallography Open Database", "space_group": "Cmce", "cell": {"a": 5.413, "b": 27.96, "c": 5.462}, "sites": [["La", "8f", 0, 0.0674, 0.4985], ["La", "8f", 0, 0.1997, 0.4908], ["Ni", "4a", 0, 0, 0], ["Ni", "8f", 0, 0.138, 0.9963], ["O", "8e", 0.25, 0.0057, 0.25], ["O", "8e", 0.25, 0.1338, 0.25], ["O", "8e", 0.25, 0.3549, 0.25], ["O", "8f", 0, 0.0689, 0.9553], ["O", "8f", 0, 0.2147, 0.0301]]}}, "notes_on_the_results": {"notes": ["DFT reaches this structure both by itself and after a learned potential has taken the relaxation's first steps. No distortion of lower symmetry was looked for, except any that an order of spins or orbitals brings, so the crystal may be unstable against one.", "Another state ties with parallel spins, which are shown by convention.", "Another structure of this formula, one from the Materials Project in space group I4/mmm, lies 11 meV per atom above the crystal.", "The relaxed crystal is itself among the listed phases, one from the Materials Project, and the Materials Project or the COD lists a sample in its space group.", "The magnetic order is undecided, since the lowest states are too close to rank with confidence."]}, "run_times": {"relaxation_and_ground_state": ["The learned potential PET-OMat, first guess at the structure, which DFT may not use (34 atoms): 14 s on 4 vCPUs (AMD EPYC).", "r²SCAN single point (34 atoms, 20 k-points, spin-polarised): 36 s on 4 vCPUs (Intel Xeon).", "r²SCAN single point, 24 runs: from 13 s to 2.7 min (both of those: 34 atoms, 72 k-points, spin-polarised, light settings) on 16 vCPUs, summing to 24 min.", "r²SCAN relaxation, 6 runs (34 atoms, spin-polarised): from 45 s (40 k-points, 5 steps) to 4.2 min (240 k-points, 5 steps) on 16 vCPUs, summing to 14 min.", "r²SCAN single point, 6 runs (spin-polarised, light settings): from 45 s to 10 min (both of those: 34 atoms, 72 k-points) on 16 vCPUs (AMD EPYC), summing to 28 min.", "r²SCAN single point with band energies, 2 runs (34 atoms, 240 k-points, spin-polarised): 54 s (bands at 8 k-points) and 88 s (bands at 123 k-points) on 16 vCPUs (AMD EPYC).", "Together these used 18 vCPU-hours."]}}